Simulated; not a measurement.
{"formula": "Ni12GaSb3", "space_group": "P4/mmm", "property": "plasma frequency and Fermi velocity", "method": {"name": "r²SCAN", "program": "The DFT code and BoltzTraP2 26.3.1", "known_error": "In our tests on 28 metals, its plasma frequencies missed the measured ones by 13% in the median and were mostly too high, most of all in the magnets Fe and FeSn, at 1.7 and 2.6 times the measured."}, "notes": ["BoltzTraP2 interpolated the bands from 275 irreducible k-points. The sums over the Fermi surface are at 300 K, without spin–orbit coupling. The plasma frequency is Drude's, unscreened. All electrons are taken to have one mean free path λ, which isn't calculated. Correlations that make electrons heavier are left out."], "structure": {"cell": {"a": 3.665, "c": 14.504}, "sites": [["Ni", "1a", 0, 0, 0], ["Ni", "1b", 0, 0, 0.5], ["Ni", "2g", 0, 0, 0.2472], ["Ni", "4i", 0, 0.5, 0.1175], ["Ni", "4i", 0, 0.5, 0.3726], ["Ga", "1c", 0.5, 0.5, 0], ["Sb", "1d", 0.5, 0.5, 0.5], ["Sb", "2h", 0.5, 0.5, 0.2423]], "relaxed_in": "r²SCAN", "starting_structure": "a calculated one from the Alexandria database"}, "values": {"plasma_frequency_eV": 2.64, "rms_fermi_velocity_1e5_m_per_s": 2.45, "resistivity_times_mean_free_path_1e-16_ohm_m2": 18.5, "lowest_plasma_frequency_eV": 1.95, "highest_plasma_frequency_eV": 2.93, "resistivity_times_mean_free_path_along_best_axis_1e-16_ohm_m2": 15.1, "resistivity_times_mean_free_path_along_worst_axis_1e-16_ohm_m2": 34.0}, "ground_state": {"method": "r²SCAN", "program": "dft", "energy_above_hull_meV_per_atom": 21, "magnetic_order": "none"}, "notes_on_the_results": {"notes": ["The plasma frequency is 2.93 eV in the ab plane and 1.95 along c, with a root mean square of 2.64. On their own k-mesh, these sums have 0.54 states per eV and atom at the Fermi level.", "The resistivity times λ is 15.1 × 10⁻¹⁶ Ω m² in the ab plane and 34.0 along c, with a harmonic mean of 18.5."]}, "run_times": {"this_property": ["r²SCAN single point with band energies, 5 runs (16 atoms, 256 k-points): from 10 s (bands at 56 k-points) to 36 s (bands at 320 k-points) on 16 vCPUs (AMD EPYC), summing to 2.0 min.", "BoltzTraP2, band interpolation and Boltzmann transport, 3 runs (16 atoms, 13 bands): from 3 s (56 irreducible k-points) to 4 s (275 irreducible k-points) on 4 vCPUs (Intel Xeon), summing to 10 s.", "Together these used 33 vCPU-minutes."]}}